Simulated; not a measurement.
{"formula": "CoNi2InB", "space_group": "P4/mmm", "property": "electric field gradients and quadrupole couplings", "method": {"name": "r²SCAN", "program": "our DFT code", "known_error": "In our tests on 74 crystals, none a known magnet or with a U, 83 quadrupole couplings lay typically 10% from the measured ones, but small ones can be far off, and in four salts with nearly degenerate d orbitals Fe's Mössbauer splittings were mostly 1.6 to 3 times too large."}, "notes": ["The gradients are for atoms at rest. Vzz is the tensor's principal value of largest size. A coupling is the size of eQVzz/h, for the isotope's tabulated quadrupole moment Q (Stone, IAEA, INDC(NDS)-0833, 2021).", "Spin–orbit coupling is left out, which can move the gradients at and beside In. In our tests it moved some heavy elements' by next to nothing, and Bi's in Bi₂Se₃ by over half.", "The gradient at Ni is less sure than the known error says. In our repeats of gradients over 0.3 × 10²¹ V/m² that passed our other checks, our DFT code's and VASP's sizes differed by over a quarter at 17 of 48 sites of Ni and 12 of 44 of Ir, against 4% of all others.", "The gradients are those of the magnetic state, whose order, uneven filling of the orbitals or slight distortion can give a site a gradient or an asymmetry that the structure's symmetry forbids. Where it makes a site's atoms differ, the largest is given. An NQR line leaves out the hyperfine field of that order, which would split it.", "The remaining notes are on the crystal's structure and ground state.", "r²SCAN puts the magnetic metals Cr, Fe and Co too low in energy beside many of their compounds, so one that has been made can seem unstable, most of all where that element is among its competing phases.", "r²SCAN can give a metal moments that are too large, or that the real one lacks, and can choose the wrong order."], "caution": "Some of these results are doubtful; see the notes after them.", "structure": {"cell": {"a": 3.885, "c": 3.852}, "sites": [["Co", "1a", 0, 0, 0], ["Ni", "2e", 0, 0.5, 0.5], ["In", "1c", 0.5, 0.5, 0], ["B", "1b", 0, 0, 0.5]], "relaxed_in": "r²SCAN", "starting_structure": "a calculated one from the Alexandria database"}, "values": {"sites": {"Co": {"Vzz_1e21_V_per_m2": -3.54, "asymmetry": 0.0, "isotope": "59Co", "quadrupole_coupling_size_MHz": 36.0, "highest_NQR_line_MHz": 7.71}, "Ni": {"Vzz_1e21_V_per_m2": -1.2, "asymmetry": 0.59, "isotope": "61Ni", "quadrupole_coupling_size_MHz": 4.7, "highest_NQR_line_MHz": 2.48}, "In": {"Vzz_1e21_V_per_m2": 2.66, "asymmetry": 0.0, "Vzz_axis": "along c", "isotope": "115In", "quadrupole_coupling_size_MHz": 49.7, "highest_NQR_line_MHz": 8.29}, "B": {"Vzz_1e21_V_per_m2": -0.07, "asymmetry": 0.0, "isotope": "11B", "quadrupole_coupling_size_MHz": 0.073, "highest_NQR_line_MHz": 0.036}}}, "ground_state": {"method": "r²SCAN", "program": "our DFT code", "energy_above_hull_meV_per_atom": 107, "magnetic_order": "antiferromagnetic"}, "notes_on_the_results": {"notes": ["By Löwdin's projections, In's p orbital along the axis of Vzz holds 0.78 electrons, and the two across it 0.82 each on average. These counts move charge from anions to cations, so they compare only between sites with like neighbours, and to about 0.03 electron. In our tests an imbalance of under 0.2 electron followed the gradient poorly.", "At Co, Ni and B, a coarser mesh of k-points may change the gradient by up to a quarter, or by 0.04 × 10²¹ V/m² where it is small."]}, "run_times": {"this_property": ["Our DFT code, r²SCAN single point with electric field gradients, 2 runs (10 atoms, spin-polarised): 27 s (1,536 k-points) and 46 s (15×15×15 k-mesh) on 16 vCPUs (Intel Xeon).", "Our DFT code, r²SCAN single point (10 atoms, 9×9×9 k-mesh, spin-polarised): 45 s on 4 vCPUs (Intel Xeon).", "Together these used 22 vCPU-minutes."]}}